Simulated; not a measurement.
{"formula": "Na3YbCl6", "space_group": "R3", "property": "effective masses", "method": {"name": "r²SCAN+rVV10 without spin–orbit coupling or phonons, as the bare bands' conductivity masses, averaged over each edge's carriers at 300 K", "program": "The DFT code and BoltzTraP2 26.3.1"}, "notes": ["A carrier's mass is the harmonic mean over directions.", "The distance to the next band is the least at one k-point, among the states within 0.1 eV of the edge.", "Spin–orbit coupling on its heavy atoms can change the masses markedly.", "Spin–orbit coupling splits a degenerate valence top, and can make the holes' density-of-states mass lighter.", "The moments are held in their order, which a real crystal may have lost at 300 K. Another order, even of nearly the same energy, can halve or double a heavy mass.", "Values are capped at 50 mₑ. A heavier mass is only rough, and the interpolation's noise can make it far too light.", "The remaining notes are on the crystal's structure and ground state.", "r²SCAN binds trivalent Yb too weakly, by about 0.6 eV for each Yb atom beyond its usual error, and divalent YbCl₂ by 0.4, in our tests against measurement. It also puts Yb's filled 4f levels too high, which narrows the gap of a compound of divalent Yb or closes it.", "Beside the open 4f shell of trivalent Ce, Eu or Yb, the gap in r²SCAN+rVV10 usually opens at the 4f levels, and was 4 to 8 times too narrow in our tests on five oxides.", "With spin–orbit coupling a gap in r²SCAN+rVV10 is usually too narrow, so it needn't be nearer the real one than the gap without.", "r²SCAN+rVV10 can choose the wrong magnetic order, or give one to a crystal that really has none."], "caution": "Some of these results are doubtful; see the notes after them.", "structure": {"cell": {"a": 6.881, "c": 18.278}, "sites": [["Na", "3a", 0, 0, 0], ["Na", "3a", 0, 0, 0.1988], ["Na", "3a", 0, 0, 0.4925], ["Yb", "3a", 0, 0, 0.6915], ["Cl", "9b", 0.0325, 0.3361, 0.7657], ["Cl", "9b", 0.0385, 0.6735, 0.2698]], "relaxed_in": "r²SCAN+rVV10", "starting_structure": "a guess, made by putting other elements into another crystal's structure, and relaxing or resizing it with learned potentials"}, "values": {"electron_mass_mₑ": "over 50", "electron_masses_by_direction_mₑ": {"in the ab plane": "over 50", "along c": "over 50"}, "electron_density_of_states_mass_mₑ": 21, "effective_density_of_conduction_states_at_300_K_per_cm3": 2.5e+21, "distance_to_the_next_conduction_band_of_its_spin_eV": "over 5", "hole_mass_mₑ": 7.7, "hole_masses_by_direction_mₑ": {"in the ab plane": 5.5, "along c": 38}, "hole_density_of_states_mass_mₑ": 8.8, "effective_density_of_valence_states_at_300_K_per_cm3": 6.5e+20, "distance_to_the_next_valence_band_of_its_spin_eV": 0.0}, "ground_state": {"method": "r²SCAN+rVV10", "program": "dft", "energy_above_hull_meV_per_atom": 0, "magnetic_order": "antiferromagnetic", "kind_of_order_is_decided_in_this_method": false}, "notes_on_the_results": {"notes": ["Electrons: 1100 mₑ in the ab plane and 210 along c, with a harmonic mean of 460. Their density-of-states mass, with all bands and valleys, is 21.2 mₑ. At the edge's own wavevector, the next band of its spin lies 5.62 eV higher. Among the states within 0.1 eV of the edge, that vertical distance falls to about 5.43 eV.", "Two bands of one spin meet at the valence top, to within 5 meV.", "The gap of these bands, 0.74 eV, is well under HSE06's, 3.70, so their edges may be other states than the real ones, or have other shapes.", "The magnetic cell is twice as large as the crystal's primitive cell. That folds the bands, so the next band can be the same one, brought from another wavevector.", "The remaining notes are on the crystal's structure and ground state.", "The magnetic order is undecided, since the lowest states are too close to rank with confidence.", "The gap depends on the order: in r²SCAN+rVV10 and on the same k-points, another state, with a net moment of 1.0 μB per formula unit, has a gap that is 0.08 eV narrower."], "on_the_method": {"known_error": "We have no test on magnets or on bands as narrow as its electrons' and holes', whose masses depend strongly on the functional, and whose real carriers often hop as small polarons."}}, "run_times": {"this_property": ["r²SCAN+rVV10 single point with band energies, 6 runs (20 atoms, 98 k-points, spin-polarised): from 15 s (bands at 20 k-points) to 1.8 min (bands at 320 k-points) on 16 vCPUs, summing to 4.9 min.", "BoltzTraP2, band interpolation and Boltzmann transport (20 atoms, 26 bands, 117 irreducible k-points): 5 s on 4 vCPUs (AMD EPYC).", "Together these used 79 vCPU-minutes."]}}